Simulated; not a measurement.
{"formula": "SnTa3Se6", "space_group": "P6_3/mcm", "property": "electric field gradients and quadrupole couplings", "method": {"name": "r²SCAN", "program": "dft", "known_error": "In our tests on 74 crystals, 83 quadrupole couplings of various elements lay typically 10% from the measured ones, and within 25% four times in five, though small ones can be far off."}, "notes": ["The gradients are for atoms at rest. Vzz is the tensor's principal value of largest size. A coupling is the size of eQVzz/h, for the isotope's tabulated quadrupole moment Q (Stone, IAEA, INDC(NDS)-0833, 2021). A site's number counts its element's sites in the structure's order.", "Spin–orbit coupling is left out, which can move the gradients at and beside Sn and Ta. In our tests it moved some heavy elements' by next to nothing, and Bi's in Bi₂Se₃ by over half."], "caution": "Some of these results are doubtful; see the notes after them.", "structure": {"cell": {"a": 6.034, "c": 15.178}, "sites": [["Sn", "2b", 0, 0, 0], ["Ta", "2a", 0, 0, 0.25], ["Ta", "4c", "1/3", "2/3", 0.25], ["Se", "12k", 0.3368, 0, 0.1412]], "relaxed_in": "r²SCAN", "starting_structure": "a guess, made by putting other elements into another crystal's structure, and relaxing or resizing it with learned potentials"}, "values": {"sites": {"Sn": {"Vzz_1e21_V_per_m2": 0.93, "asymmetry": 0.0}, "Ta1": {"Vzz_1e21_V_per_m2": -12.3, "asymmetry": 0.0, "Vzz_axis": "along c", "isotope": "181Ta", "quadrupole_coupling_size_MHz": 945, "highest_NQR_line_MHz": 202}, "Ta2": {"Vzz_1e21_V_per_m2": -7.54, "asymmetry": 0.0, "Vzz_axis": "along c", "isotope": "181Ta", "quadrupole_coupling_size_MHz": 578, "highest_NQR_line_MHz": 124}, "Se": {"Vzz_1e21_V_per_m2": 6.27, "asymmetry": 0.36}}}, "ground_state": {"method": "r²SCAN", "program": "dft", "energy_above_hull_meV_per_atom": 7, "magnetic_order": "none"}, "notes_on_the_results": {"notes": ["By Löwdin's projections, Ta1's d orbitals hold 3.98 electrons, and dxy + dx²−y² − (dxz + dyz)/2 − dz² is −0.05, with z along the axis of Vzz; Ta2's d orbitals hold 4.03 electrons, and dxy + dx²−y² − (dxz + dyz)/2 − dz² is +0.06, with z along the axis of Vzz. These counts move charge from anions to cations, so they compare only between sites with like neighbours, and to about 0.03 electron. A positive imbalance makes Vzz more positive, but uneven p orbitals, which aren't counted, often outweigh it.", "At Sn and Se, a coarser mesh of k-points may change the gradient by up to a quarter, or by 0.04 × 10²¹ V/m² where it is small."]}, "run_times": {"this_property": ["r²SCAN single point with electric field gradients, 2 runs (20 atoms): 13 s (256 k-points) and 24 s (605 k-points) on 16 vCPUs (Intel Xeon).", "r²SCAN single point (20 atoms, 256 k-points): 35 s on 16 vCPUs (Intel Xeon).", "Together these used 19 vCPU-minutes."]}}